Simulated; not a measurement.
{"formula": "La6Ag3N", "space_group": "P2_1/c", "property": "relaxed structure and formation energy", "method": {"name": "r²SCAN", "program": "dft", "known_error": "On alloys and other crystals with few anions or none in our tests, it missed measured formation enthalpies by 0.05 eV per atom and volumes by 1.5% on average. Its competing phases and elements may have used any of our builds. Put on one zero, their energies agreed within 0.13 meV per atom in nine of ten, but about one magnetic run in fifty ended in another state."}, "notes": ["The hull is built from a list of measured and predicted phases of these elements, in the same method. Most of those were relaxed by a learned potential and then loosely by DFT, which in a few left the potential's cell as it was.", "In our tests the cohesive energies of 22 transition metals missed by 0.4 eV per atom on average, and a compound carries its elements' errors in proportion.", "The states at the Fermi level are averaged over about 0.1 eV.", "A label such as La1 counts that element's sites, in the structure's order.", "The formation energy is relative to double hcp La, fcc Ag and N₂ molecules.", "Our list of phases has no other structure of this formula, so none was compared."], "caution": "Some of these results are doubtful; see the notes after them.", "values": {"formation_energy_eV_per_atom": -0.41, "energy_above_hull_meV_per_atom": 76, "cohesive_energy_eV_per_atom": 4.11, "band_gap_eV": 0.0, "states_at_fermi_level_per_eV_per_atom": 0.86, "unenhanced_sommerfeld_coefficient_mJ_per_K2_per_mol_of_atoms": 2.02, "density_g_per_cm3": 6.61, "volume_Å3_per_atom": 29.41, "magnetic_order": "ferromagnetic", "kind_of_order_is_decided_in_this_method": false, "net_moment_μB_per_formula_unit": 1.56, "dimensions_of_bonding": 3, "is_polar": false, "nearest_neighbours_Å": {"La–N": 2.58, "La–Ag": 3.06}, "neighbours": {"La1": "1 N at 2.59 Å, 4 Ag (1 at 3.06, 2 at 3.15 and 1 at 3.58 Å) and 5 La at 3.56 to 3.77 Å", "La2": "1 N at 2.58 Å, 4 Ag (3 at 3.13 to 3.31 and 1 at 3.87 Å) and 4 La at 3.56 to 3.74 Å", "La3": "1 N at 2.58 Å, 3 Ag (1 at 3.16, 1 at 3.17 and 1 at 3.23 Å) and 4 La at 3.58 to 3.71 Å", "Ag1": "6 La (2 at 3.06, 2 at 3.13 and 2 at 3.16 Å) [octahedron, angles 84 to 96°]", "Ag2": "8 La at 3.15 to 3.87 Å", "N": "6 La (4 at 2.58 and 2 at 2.59 Å) [NLa₆ octahedron]"}, "shortest_distances_of_other_pairs_Å": {"Ag–Ag": 3.93}, "lowest_mixture_of_other_formulas": [{"formula": "La3AgN", "space_group": "Pnma", "share_of_atoms": 0.5, "formation_energy_eV_per_atom": -0.757, "structure_is_by_analogy": true}, {"formula": "La2Ag", "space_group": "Pnma", "share_of_atoms": 0.3, "formation_energy_eV_per_atom": -0.181, "structure_is_by_analogy": true}, {"formula": "LaAg", "space_group": "Pnma", "share_of_atoms": 0.2, "formation_energy_eV_per_atom": -0.268, "structure_is_by_analogy": true}], "energy_above_that_mixture_meV_per_atom": 76}, "structure": {"cell": {"a": 7.037, "b": 7.889, "c": 12.209, "beta": 119.77}, "sites": [["La", "4e", 0.1424, 0.1566, 0.4485], ["La", "4e", 0.3056, 0.7102, 0.4323], ["La", "4e", 0.4158, 0.0415, 0.2709], ["Ag", "2a", 0, 0, 0], ["Ag", "4e", 0.1762, 0.1099, 0.7493], ["N", "2d", 0.5, 0, 0.5]], "relaxed_in": "r²SCAN", "before_relaxation": {"source": "a calculated one from the Alexandria database", "space_group": "P2_1/c", "cell": {"a": 6.734, "b": 8.197, "c": 12.359, "beta": 120.76}, "sites": [["La", "4e", 0.1273, 0.1509, 0.4485], ["La", "4e", 0.3031, 0.7255, 0.4369], ["La", "4e", 0.4205, 0.0481, 0.2749], ["Ag", "2a", 0, 0, 0], ["Ag", "4e", 0.1835, 0.1038, 0.7676], ["N", "2d", 0.5, 0, 0.5]]}}, "notes_on_the_results": {"notes": ["DFT reaches this structure both by itself and after a learned potential has taken the relaxation's first steps. No distortion of lower symmetry was looked for, except any that an order of spins or orbitals brings, so the crystal may be unstable against one.", "The magnetic order is undecided, since a rougher run with opposed spins, which are slight within the atomic spheres, ended near or below parallel spins and wasn't followed up. DFT often gives a metal weak moments that the real one lacks, so this one's may not be real."]}, "run_times": {"relaxation_and_ground_state": ["The learned potential PET-MAD, first guess at the structure, which DFT may not use (20 atoms): 18 s on 4 vCPUs (AMD EPYC).", "r²SCAN single point, 12 runs (20 atoms): from 16 s (60 k-points, light settings) to 3.6 min (168 k-points, spin-polarised) on 16 vCPUs (Intel Xeon), summing to 17 min.", "r²SCAN relaxation, 4 runs (20 atoms): from 45 s (72 k-points, 5 steps) to 7.0 min (72 k-points, spin-polarised, 8 steps) on 16 vCPUs (Intel Xeon), summing to 15 min.", "r²SCAN single point with band energies (20 atoms, 168 k-points, bands at 159 k-points, spin-polarised): 5.2 min on 16 vCPUs (Intel Xeon).", "Together these used 10 vCPU-hours."]}}